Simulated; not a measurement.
{"formula": "MoSeS", "space_group": "P-3m1", "property": "Bader charges", "method": {"name": "r²SCAN+rVV10, with Bader's analysis of the density", "program": "our DFT code", "known_error": "In our tests on over 100 crystals, our DFT code's and VASP's mean charges of an element differed by 0.01 e in the median, and by about 0.3 e at most, in perchlorates, where our DFT code's match a calculation with all the electrons."}, "notes": ["A Bader charge is not an oxidation state: in a salt it's usually smaller, and in an alloy it also counts how the atoms share the space.", "Our own script averages the atoms' charges, and gives any maximum of the density on a bond between two like atoms of a non-metal or metalloid to those atoms."], "caution": "The crystal's structure or ground state is in some doubt; see the notes after the results.", "structure": {"cell": {"a": 3.238, "c": 12.775}, "sites": [["Mo", "2d", "1/3", "2/3", 0.2401], ["Se", "2d", "1/3", "2/3", 0.6276], ["S", "2d", "1/3", "2/3", 0.8791]], "relaxed_in": "r²SCAN+rVV10", "starting_structure": "a calculated one from the Open Quantum Materials Database"}, "values": {"mean_charges_e": {"Mo": 1.19, "Se": -0.52, "S": -0.67}, "mean_basin_volumes_Å3": {"Mo": 13.1, "Se": 23.4, "S": 21.6}}, "ground_state": {"method": "r²SCAN+rVV10", "program": "our DFT code", "energy_above_hull_meV_per_atom": 10, "magnetic_order": "none"}, "notes_on_the_results": {"notes": ["The remaining notes are on the crystal's structure and ground state.", "At its size, the gap in r²SCAN+rVV10 is typically 20 to 40% too narrow, by our tests, and can be under half the real one."]}, "run_times": {"this_property": ["Our DFT code, r²SCAN+rVV10 single point with Bader charges (6 atoms, 432 k-points): 13 s on 4 vCPUs (AMD EPYC)."]}}